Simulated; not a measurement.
{"formula": "C6H12BNO6", "space_group": "C222_1", "property": "refractive index and optical absorption", "method": {"name": "r²SCAN+rVV10 by independent particles, moved to HSE06's gap, without excitons, local fields, phonons or spin–orbit coupling", "program": "dft", "known_error": "In our tests on three crystals of molecules or rare-gas atoms the refractive index was 6 to 9% too high, partly because their relaxed cells are denser than the measured ones."}, "notes": ["The onsets rest on HSE06's gap, which is too narrow in such crystals, and leave out excitons, which lower a real edge and so take back much of that error, or reverse it. In our two tests, that gap lay 0.3 and 0.4 eV above the measured edge of absorption.", "Coordinates of k are in the reciprocal axes of the conventional cell.", "The remaining notes are on the crystal's structure and ground state.", "In a crystal of molecules, the gap in r²SCAN+rVV10 was typically 35 to 45% narrower than by G₀W₀ in our tests."], "structure": {"cell": {"a": 9.463, "b": 11.623, "c": 8.174}, "sites": [["C", "8c", 0.1493, 0.1555, 0.1101], ["C", "8c", 0.1756, 0.2167, 0.9487], ["C", "8c", 0.2216, 0.1326, 0.8171], ["H", "8c", 0.01, 0.43, 0.974], ["H", "8c", 0.072, 0.0864, 0.095], ["H", "8c", 0.1067, 0.2169, 0.1977], ["H", "8c", 0.1306, 0.4801, 0.1023], ["H", "8c", 0.2473, 0.1191, 0.1577], ["H", "8c", 0.2423, 0.2177, 0.4641], ["B", "4b", 0, 0.7992, 0.25], ["O", "8c", 0.0504, 0.2673, 0.8855], ["O", "8c", 0.1225, 0.1227, 0.7061], ["O", "8c", 0.1663, 0.4195, 0.3125], ["N", "4a", 0.5715, 0, 0]], "relaxed_in": "r²SCAN+rVV10", "starting_structure": "a measured one from the Crystallography Open Database"}, "values": {"refractive_index_at_long_wavelengths": 1.54, "electronic_permittivity": 2.37, "refractive_index_at_589_nm": 1.55, "refractive_index_at_589_nm_by_polarisation": {"along a": 1.6, "along b": 1.51, "along c": 1.54}, "birefringence_at_long_wavelengths": 0.083, "birefringence_at_589_nm": 0.087, "abbe_number": 69, "onset_of_direct_absorption_at_1_per_μm_eV": 6.68, "onset_above_band_gap_eV": 0.04, "onset_of_direct_absorption_at_10_per_μm_eV": 7.29, "direct_absorption_at_589_nm_per_μm": 0, "efficiency_of_an_ideal_solar_cell_0.5_μm_thick_by_direct_absorption_percent": 0.0}, "ground_state": {"method": "r²SCAN+rVV10", "program": "dft", "energy_above_hull_meV_per_atom": 119, "magnetic_order": "none"}, "notes_on_the_results": {"notes": ["Every transition is moved up by 1.35 eV, which makes the least direct gap 6.65 eV, as in HSE06. That is also its band gap.", "The transition across r²SCAN+rVV10's least direct gap, at the zone-boundary point k = (0, 1, 0), is weak: its Kane energy 2|p|²/m is 0.13 eV, as a mean over polarisations (0.38 along a, 0.00 along b and 0.00 along c). The first transition at that point whose mean Kane energy is 1 eV or more lies 1.37 eV higher.", "Some polarisation reaches 1 per μm at 6.65 eV, and at 6.82 eV all of them do, a spread of 0.17 eV. By axis, it is first reached at 6.65 eV along a, 6.82 eV along b and 6.78 eV along c.", "Up to 14 eV, the mean ε₂, smoothed by 0.1 eV, has peaks of 0.90 at 7.5 eV, 1.6 at 8.3 eV and 1.8 at 11.2 eV.", "The remaining notes are on the crystal's structure and ground state.", "Its volume ends 6% smaller than in the measured structure from which it began. The calculation leaves out thermal and zero-point expansion."]}, "run_times": {"this_property": ["HSE06 single point with band energies (52 atoms, 3×3×3 k-mesh, bands at 6 k-points): 30 s on 16 vCPUs (AMD EPYC).", "r²SCAN+rVV10 single point with independent-particle optics (52 atoms, 36 k-points, 18-point k-mesh for the optics, 196 bands, k·p interpolation between the k-points): 18 s on 16 vCPUs (AMD EPYC).", "r²SCAN+rVV10 single point with independent-particle optics (52 atoms, 36 k-points, 1 k-point for the optics, 81 empty bands): 17 s on 16 vCPUs (AMD EPYC).", "Together these used 17 vCPU-minutes."]}}